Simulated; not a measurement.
{"formula": "Cs2Li2B2P4O15", "space_group": "P-1", "property": "Bader charges", "method": {"name": "r²SCAN, with Bader's analysis of the density", "program": "our DFT code", "known_error": "In our tests on over 100 crystals, our DFT code's and VASP's mean charges of an element differed by 0.01 e in the median, and by about 0.3 e at most, in perchlorates, where our DFT code's match a calculation with all the electrons."}, "notes": ["Sites are numbered by element in the order of the structure's list, and are given only where an element's atoms differ by 0.05 e or more.", "A Bader charge is not an oxidation state: in a salt it's usually smaller, and in an alloy it also counts how the atoms share the space.", "Our own script averages the atoms' charges, and gives any maximum of the density on a bond between two like atoms of a non-metal or metalloid to those atoms.", "The remaining notes are on the crystal's structure and ground state.", "The gap in r²SCAN is typically 20 to 30% too narrow, by our tests."], "structure": {"cell": {"a": 7.074, "b": 7.817, "c": 13.988, "alpha": 86.57, "beta": 76.32, "gamma": 66.51}, "sites": [["Cs", "2i", 0.1004, 0.2404, 0.3483], ["Cs", "2i", 0.2816, 0.8159, 0.8638], ["Li", "2i", 0.2189, 0.2234, 0.0103], ["Li", "2i", 0.2854, 0.2553, 0.7773], ["B", "2i", 0.1366, 0.7192, 0.2835], ["B", "2i", 0.4616, 0.7554, 0.5094], ["P", "2i", 0.1672, 0.5791, 0.1065], ["P", "2i", 0.2642, 0.1109, 0.5963], ["P", "2i", 0.3477, 0.8419, 0.1271], ["P", "2i", 0.4864, 0.5253, 0.3566], ["O", "2i", 0.0328, 0.6764, 0.0367], ["O", "2i", 0.0192, 0.1944, 0.6264], ["O", "2i", 0.0386, 0.6665, 0.2147], ["O", "2i", 0.215, 0.9953, 0.0728], ["O", "2i", 0.2294, 0.8522, 0.2391], ["O", "2i", 0.2559, 0.371, 0.1065], ["O", "2i", 0.2998, 0.5465, 0.3094], ["O", "2i", 0.3135, 0.9516, 0.5207], ["O", "2i", 0.3188, 0.2643, 0.5324], ["O", "2i", 0.3295, 0.4595, 0.7153], ["O", "2i", 0.3659, 0.642, 0.0895], ["O", "2i", 0.3704, 0.0544, 0.6798], ["O", "2i", 0.3873, 0.6653, 0.4461], ["O", "2i", 0.4303, 0.1745, 0.8816], ["O", "2i", 0.4457, 0.6771, 0.6067]], "relaxed_in": "r²SCAN", "starting_structure": "a calculated one from the Materials Project"}, "values": {"mean_charges_e": {"Cs": 0.92, "Li": 0.91, "B": 2.46, "P": 3.87, "O": -1.61}, "charges_of_unlike_sites_e": {"O1": -1.59, "O2": -1.62, "O3": -1.63, "O4": -1.59, "O5": -1.62, "O6": -1.58, "O7": -1.62, "O8": -1.61, "O9": -1.62, "O10": -1.59, "O11": -1.61, "O12": -1.58, "O13": -1.62, "O14": -1.6, "O15": -1.62}, "mean_basin_volumes_Å3": {"Cs": 37.7, "Li": 3.1, "B": 1.1, "P": 2.9, "O": 16.4}}, "ground_state": {"method": "r²SCAN", "program": "our DFT code", "energy_above_hull_meV_per_atom": 0, "magnetic_order": "none"}, "run_times": {"this_property": ["Our DFT code, r²SCAN single point with Bader charges (50 atoms, 60 k-points): 55 s on 16 vCPUs (AMD EPYC)."]}}